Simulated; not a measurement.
{"formula": "U3Ni3Sn4", "space_group": "I-43d", "property": "Mössbauer parameters", "of": {"nucleus": "119Sn"}, "method": {"name": "r²SCAN", "program": "dft", "known_error": "In our tests its isomer shifts missed 27 measured ones by 0.12 mm/s on average, and its splittings were typically a quarter off, and too large for tin(II)."}, "notes": ["The parameters are for atoms at rest. Velocities are for the γ ray of 23.87 keV. The splitting has the sign of eQVzz, for the excited level's tabulated quadrupole moment Q of −132 mb (Stone, IAEA, INDC(NDS)-0833, 2021).", "The hyperfine field rests on the calculated magnetic order, leaves out its orbital and dipolar parts, and isn't given as a value. At Sb in Pd₂MnSb it was 15% too large (Phys. Rev. C 13, OSTI 7362589).", "The isomer shift is against CaSnO₃ or SnO₂, from the density at the nucleus by a straight line that is fitted to the measured shifts of 27 sites. How well it ranks similar crystals hasn't been tested.", "Spin–orbit coupling is left out, which can move the gradients at and beside U and Sn. In our tests it moved some heavy elements' by next to nothing, and Bi's in Bi₂Se₃ by over half.", "The gradients are those of the magnetic state, whose order, uneven filling of the orbitals or slight distortion can give a site a gradient or an asymmetry that the structure's symmetry forbids.", "A range runs over a site's atoms, which the magnetic state makes differ.", "The remaining notes are on the crystal's structure and ground state.", "A partly filled 5f shell has several states in r²SCAN, and a calculation can end in one that is up to 0.1 eV per atom above the lowest, with another gap and another ranking of the magnetic orders. In our tests, r²SCAN's volumes for metals with moments on uranium ran from 4% too small to 7% too large.", "DFT can miss strong correlation in the 5f bands of uranium, so the real states at the Fermi level may be quite different.", "r²SCAN can give a metal moments that are too large, or that the real one lacks, and can choose the wrong order."], "caution": "The crystal's structure or ground state is in some doubt; see the notes after the results.", "values": {"sites": {"Sn": {"isomer_shift_mm_per_s": 1.84, "quadrupole_splitting_mm_per_s": {"from": -0.51, "to": -0.4}, "Vzz_1e21_V_per_m2": {"from": 4.77, "to": 6.19}, "asymmetry": {"from": 0.16, "to": 0.25}, "Vzz_axis": "along ⟨111⟩", "contact_hyperfine_field_T": null}}}, "structure": {"cell": {"a": 9.439}, "sites": [["U", "12a", 0.375, 0, 0.25], ["Ni", "12b", 0.875, 0, 0.25], ["Sn", "16c", 0.08, 0.08, 0.08]], "relaxed_in": "r²SCAN", "starting_structure": "a measured one from the Crystallography Open Database"}, "ground_state": {"method": "r²SCAN", "program": "dft", "energy_above_hull_meV_per_atom": 0, "magnetic_order": "antiferromagnetic"}, "notes_on_the_results": {"notes": ["At Sn the calculation gives a contact hyperfine field of size 2.7 T.", "By Löwdin's projections, Sn's valence shell holds 1.30 s and 2.76 p electrons, of which the p orbital along the axis of Vzz holds 0.89 electrons, and the two across it 0.94 each on average. These counts move charge from anions to cations, so they compare only between sites with like neighbours, and to about 0.03 electron. In our tests an imbalance of under 0.2 electron followed the gradient poorly. In a few test crystals an s electron was worth about +3.6 mm/s of shift, and a p electron −0.4.", "The remaining notes are on the crystal's structure and ground state.", "The ground state's moments on uranium are the spins alone, without the orbital moments that spin–orbit coupling brings. The real moments on uranium, and their order, may be quite different, and in many such metals they vanish.", "In its magnetic order, a distortion strains the crystal by up to 0.4% and shifts atoms by up to 0.01 Å, which is averaged out in the structure that is given."]}, "run_times": {"this_property": ["r²SCAN single point with electric field gradients, 2 runs (20 atoms, spin-polarised): 11 min (6×6×6 k-mesh) and 28 min (8×8×8 k-mesh) on 16 vCPUs (AMD EPYC).", "r²SCAN single point (20 atoms, 6×6×6 k-mesh, spin-polarised): 11 min on 16 vCPUs (AMD EPYC).", "Together these used 13 vCPU-hours."]}}